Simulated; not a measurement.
{"formula": "La3SbN2", "space_group": "Pmmn", "property": "band gap", "method": {"name": "HSE06, without phonons or spin–orbit coupling, but for the values that name the coupling", "program": "dft"}, "notes": ["The change that spin–orbit coupling makes to the gap is from HSE06 made self-consistent with it."], "structure": {"origin_choice": 2, "cell": {"a": 4.385, "b": 12.608, "c": 5.341}, "sites": [["La", "2a", 0.25, 0.25, 0.2226], ["La", "4e", 0.25, 0.0258, 0.7498], ["Sb", "2b", 0.25, 0.75, 0.3077], ["N", "4e", 0.25, 0.0588, 0.1826]], "relaxed_in": "r²SCAN", "starting_structure": "a calculated one from the Alexandria database"}, "values": {"band_gap_eV": 0.22, "gap_type": "direct", "valence_top_at": "Γ", "conduction_bottom_at": "Γ", "least_direct_gap_eV": 0.22, "band_gap_with_spin_orbit_eV": 0.24, "least_direct_gap_with_spin_orbit_eV": 0.24}, "ground_state": {"method": "r²SCAN", "program": "dft", "energy_above_hull_meV_per_atom": 13, "band_gap_eV": 0.14, "band_gap_with_spin_orbit_eV": 0.15, "magnetic_order": "none"}, "notes_on_the_results": {"notes": ["The coupling changes the ground state's gap, and its direct gaps on average, by so little that the bands are taken not to be inverted by it."], "on_the_method": {"known_error": "In our tests on 27 semiconductors to which it gave under 1 eV, HSE06 missed the measured gap by 0.2 eV on average."}}, "run_times": {"this_property": ["HSE06 single point (12 atoms, 64 k-points): 18 s on 16 vCPUs (AMD EPYC).", "HSE06 single point with band energies, 8 runs (12 atoms): from 18 s (18 k-points, bands at 1 k-point) to 74 s (64 k-points, bands at 4 k-points) on 16 vCPUs, summing to 4.8 min.", "HSE06+SOC single point (12 atoms, 36 k-points): 5.9 min on 16 vCPUs (Intel Xeon).", "HSE06+SOC single point with band energies, 3 runs (12 atoms, 36 k-points): from 1.8 min (bands at 5 k-points) to 3.6 min (bands at 7 k-points) on 32 vCPUs, summing to 8.7 min.", "Together these used 7.6 vCPU-hours."]}}